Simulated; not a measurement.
{"formula": "C9H10N4O2S", "space_group": "P-1", "property": "effective masses", "method": {"name": "r²SCAN+rVV10 without spin–orbit coupling or phonons, as the bare bands' conductivity masses, averaged over each edge's carriers at 300 K", "program": "The DFT code and BoltzTraP2 26.3.1"}, "notes": ["A carrier's mass is the harmonic mean over directions.", "The distance to the next band is the least at one k-point, among the states within 0.1 eV of the edge.", "A density-of-states mass gives the effective density of states at 300 K, and can lie under the conductivity mass where a band isn't parabolic.", "Coordinates of k are in the reciprocal axes of the conventional cell.", "The remaining notes are on the crystal's structure and ground state.", "In a crystal of molecules, the gap in r²SCAN+rVV10 was typically 35 to 45% narrower than by G₀W₀ in our tests."], "values": {"electron_mass_mₑ": 8.6, "electron_masses_by_direction_mₑ": {"at 19° from [1−11]": 5.7, "at 29° from the normal to the bc plane": 8.2, "at 12° from b": 20}, "electron_density_of_states_mass_mₑ": 6.8, "effective_density_of_conduction_states_at_300_K_per_cm3": 4.5e+20, "conduction_bottom_at": "zone-boundary point k = (0.5, 0.5, 0.5)", "distance_to_the_next_conduction_band_eV": 0.18, "hole_mass_mₑ": 3.7, "hole_masses_by_direction_mₑ": {"at 11° from c": 1.7, "at 19° from [11−1]": 7.6, "at 10° from [1−10]": 12}, "hole_density_of_states_mass_mₑ": 5.5, "effective_density_of_valence_states_at_300_K_per_cm3": 3.2e+20, "valence_top_at": "zone-boundary point k = (0.5, 0.5, 0)", "distance_to_the_next_valence_band_eV": 0.21}, "structure": {"cell": {"a": 6.394, "b": 8.754, "c": 9.392, "alpha": 72.75, "beta": 78.12, "gamma": 82.7}, "sites": [["C", "2i", 0.0658, 0.156, 0.1773], ["C", "2i", 0.0989, 0.9149, 0.8601], ["C", "2i", 0.1291, 0.8985, 0.3545], ["C", "2i", 0.1331, 0.0792, 0.785], ["C", "2i", 0.1454, 0.6054, 0.566], ["C", "2i", 0.1985, 0.6445, 0.0418], ["C", "2i", 0.2279, 0.8232, 0.9698], ["C", "2i", 0.3467, 0.1185, 0.3315], ["C", "2i", 0.3434, 0.5768, 0.148], ["H", "2i", -0.0269, 0.6262, 0.5973], ["H", "2i", 0.0333, 0.6242, 0.0987], ["H", "2i", 0.1862, 0.5399, 0.481], ["H", "2i", 0.2267, 0.5794, 0.9559], ["H", "2i", 0.2156, 0.5422, 0.6655], ["H", "2i", 0.3069, 0.2689, 0.749], ["H", "2i", 0.2887, 0.1393, 0.4425], ["H", "2i", 0.3728, 0.0987, 0.8916], ["H", "2i", 0.3833, 0.2319, 0.2481], ["H", "2i", 0.4897, 0.0365, 0.3356], ["O", "2i", 0.1123, 0.296, 0.1257], ["O", "2i", 0.3642, 0.8832, 0.0085], ["N", "2i", 0.0198, 0.1688, 0.6776], ["N", "2i", 0.1823, 0.0515, 0.2857], ["N", "2i", 0.2802, 0.1559, 0.813], ["N", "2i", 0.4598, 0.5235, 0.2321], ["S", "2i", 0.2706, 0.7918, 0.498]], "relaxed_in": "r²SCAN+rVV10", "starting_structure": "a measured one from the Crystallography Open Database"}, "ground_state": {"method": "r²SCAN+rVV10", "program": "dft", "energy_above_hull_meV_per_atom": 201, "magnetic_order": "none"}, "notes_on_the_results": {"notes": ["The remaining notes are on the crystal's structure and ground state.", "Its volume ends 6% smaller than in the measured structure from which it began. The calculation leaves out thermal and zero-point expansion."], "on_the_method": {"known_error": "We have no test on crystals of molecules or on bands as narrow as its electrons' and holes', whose masses depend strongly on the functional, and whose real carriers often hop as small polarons."}}, "run_times": {"this_property": ["r²SCAN+rVV10 single point with band energies, 6 runs (52 atoms, 24 k-points): from 8 s (bands at 1 k-point) to 2.0 min (bands at 320 k-points) on 16 vCPUs (Intel Xeon), summing to 5.2 min.", "BoltzTraP2, band interpolation and Boltzmann transport (52 atoms, 5 bands, 585 irreducible k-points): 5 s on 4 vCPUs (Intel Xeon).", "Together these used 84 vCPU-minutes."]}}